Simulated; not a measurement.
{"formula": "K3Hg4", "space_group": "Immm", "property": "optical response and colour of a metal", "method": {"name": "r²SCAN", "program": "dft", "known_error": "In our tests on 21 metals, its reflectance near 633 nm missed the measured one by 4 percentage points in the median, but by 19 to 28 in copper, TiN and AuAl₂, and in an earlier test by 38 in VN."}, "notes": ["The spectrum is that of independent particles, without local fields or spin–orbit coupling. The free electrons' damping isn't calculated, but taken as 0.1 eV. The transitions between bands are smeared by 0.1 eV, and their lifetimes, which would smooth peaks and dips, are left out.", "A reflectance is a flat surface's at normal incidence, and the colour is that of its mirror reflection in daylight. They and ε are means over polarisations. The film is free-standing and has that mean ε, and the sunlight is AM1.5G. The sphere is far smaller than the wavelength, and a value for a range is a mean over photon energy. The dip is the lowest clear local minimum from 390 to 750 nm, and its place is only rough.", "The lowest plasmon is taken as the first energy at which ε₁ rises through zero with an ε₂ under 2, or under 5 if that zero is sharp. The strongest peak of energy loss can lie far higher."], "structure": {"cell": {"a": 4.739, "b": 4.962, "c": 21.757}, "sites": [["K", "2a", 0, 0, 0], ["K", "4j", 0.5, 0, 0.3121], ["Hg", "4i", 0, 0, 0.4323], ["Hg", "4j", 0.5, 0, 0.1442]], "relaxed_in": "r²SCAN", "starting_structure": "a calculated one from the Alexandria database"}, "values": {"unscreened_plasma_energy_of_free_electrons_eV": 3.67, "least_unscreened_plasma_energy_over_polarisations_eV": 2.75, "polarisation_of_plasmon_and_onset": "along b", "lowest_plasmon_eV": 2.05, "interband_onset_eV": null, "width_of_clear_window_above_plasmon_eV": 0.0, "reflectance_percent": {"450 nm": 26, "550 nm": 24, "633 nm": 42, "650 nm": 47}, "permittivity_at_633_nm": {"ε1": -0.44, "ε2": 1.9}, "dip_in_reflectance": {"wavelength_nm": 510, "reflectance_percent": 18}, "interband_ε2": {"0.5 eV": 36, "0.75 eV": 12, "1 eV": 7.2, "1.25 eV": 4.6, "1.5 eV": 4.5, "2 eV": 1.7, "3 eV": 5.3, "5 eV": 2.5}, "plasmonic_quality_−ε1/ε2_at_633_nm": 0.24, "colour_CIELAB": {"L*": 58, "a*": 19, "b*": 3, "C*": 19}, "sunlight_absorbed_by_an_opaque_piece_percent": 45, "daylight_through_a_10_nm_film_percent": 74, "width_of_hyperbolic_range_eV": 0.38, "absorption_of_a_small_sphere_in_water_um2_per_um3": {"400 to 700 nm": 25, "700 to 1350 nm": 26}, "mean_interband_ε2_from_800_to_2500_nm": 11}, "ground_state": {"method": "r²SCAN", "program": "dft", "energy_above_hull_meV_per_atom": 14, "magnetic_order": "none"}, "notes_on_the_results": {"notes": ["The free electrons' plasma energy is 3.67 eV (3.5 along a, 4.5 along b and 2.8 along c). The plasmon is given for light polarised along b, where the crystal conducts best. With the transitions between bands, the lowest plasmon lies at 2.05 eV, where that polarisation's ε₁ rises through zero and ε₂, with the free electrons' part, is 1.7. By axis, the lowest plasmons are: 2.31 eV along a, 2.05 eV along b and 1.86 eV (a zero at 1.31 eV is too damped) along c.", "Up to 8 eV, the mean ε₂ of the transitions between bands has a local peak of 8.0 at 3.5 eV. For light polarised along b, the ε₂ of the transitions between bands is already over 1 at 0.3 eV, the lowest energy that is looked at, so no onset is given. It is over 1 at the plasmon, so no clear window, in which it would stay under 1, opens there.", "At 633 nm, by axis, ε is −1.8 + 0.74i along a, −1.1 + 1.6i along b and 1.6 + 3.3i along c. Depending on the polarisation, it reflects 69% along a, 40% along b and 18% along c, a contrast of 51 points.", "Between 0.5 and 5 eV, a small sphere of it in water absorbs with its most prominent peak at 1.75 eV, where its cross-section for each volume is 107 μm² per μm³ and ε is −3.3 + 1.0i for the polarisation that absorbs most. The sphere's plasmon needs ε₁ near −3.5 and a small ε₂.", "From 3.74 eV to 4.12 eV the crystal is hyperbolic: ε₁ is negative for one polarisation and positive for another, and in both larger in size than ε₂. The loss matters least at 3.92 eV, where ε is 4.5 + 1.8i along a, −2.7 + 4.6i along b and −7.6 + 3.0i along c. Its lower end is set by the negative ε₁, and just beyond it ε is −9.5 + 9.7i along c. Its upper end is set by the positive ε₁, and just beyond it ε is 3.9 + 4.1i along a."]}, "run_times": {"this_property": ["r²SCAN single point with independent-particle optics (7 atoms, 243 k-points, 123 bands, k·p interpolation between the k-points): 1.7 min on 4 vCPUs (Intel Xeon)."]}}